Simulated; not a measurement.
{"formula": "NaCu4F8", "space_group": "C2/m", "property": "relaxed structure and formation energy", "method": {"name": "r²SCAN", "program": "dft", "known_error": "On oxides and halides in our tests, it missed measured formation enthalpies by 0.07 eV per atom and volumes by 1% on average. Its competing phases and elements may have used any of our builds. Put on one zero, their energies agreed within 0.13 meV per atom in nine of ten, but about one magnetic run in fifty ended in another state."}, "notes": ["A learned potential took the relaxation's first steps, and DFT finished it. No distortion of lower symmetry was looked for, except any that an order of spins or orbitals brings, so the crystal may be unstable against one.", "The hull is built from a list of measured and predicted phases of these elements, in the same method. Most of those were relaxed by a learned potential and then loosely by DFT, which in a few left the potential's cell as it was.", "In our tests the cohesive energies of 22 transition metals missed by 0.4 eV per atom on average, and a compound carries its elements' errors in proportion.", "The states at the Fermi level are averaged over about 0.1 eV.", "A label such as Cu1 counts that element's sites, in the structure's order.", "The formation energy is relative to bcc Na, fcc Cu and F₂ molecules.", "Our list of phases has no other structure of this formula, so none was compared.", "Without a U, r²SCAN can turn an insulating oxide or halide with moments into a metal.", "r²SCAN can give a metal moments that are too large, or that the real one lacks, and can choose the wrong order."], "caution": "Some of these results are doubtful; see the notes after them.", "values": {"formation_energy_eV_per_atom": -1.854, "energy_above_hull_meV_per_atom": 95, "cohesive_energy_eV_per_atom": 3.68, "band_gap_eV": 0.0, "states_at_fermi_level_per_eV_per_atom": 0.93, "unenhanced_sommerfeld_coefficient_mJ_per_K2_per_mol_of_atoms": 2.19, "density_g_per_cm3": 3.85, "volume_Å3_per_atom": 14.23, "magnetic_order": "ferromagnetic", "kind_of_order_is_decided_in_this_method": false, "net_moment_μB_per_formula_unit": 3.0, "dimensions_of_bonding": 3, "is_polar": false, "nearest_neighbours_Å": {"Cu–F": 1.95, "Na–F": 2.34}, "neighbours": {"Na": "6 F (4 at 2.34 and 2 at 2.38 Å) [NaF₆ octahedron, angles 73 to 107°]", "Cu1": "6 F (2 at 1.95, 2 at 1.96 and 2 at 2.53 Å)", "Cu2": "6 F at 1.95 to 2.44 Å [CuF₆ octahedron, uneven bonds, angles 82 to 107°]", "F1": "3 Cu (2 at 1.96 and 1 at 2.44 Å, the nearest two 97° apart) and 1 Na at 2.38 Å", "F2": "3 Cu (2 at 1.95 and 1 at 2.21 Å, the nearest two 99° apart)", "F3": "3 Cu (1 at 1.95, 1 at 1.99 and 1 at 2.53 Å, the nearest two 98° apart) and 1 Na at 2.34 Å"}, "shortest_distances_of_other_pairs_Å": {"Na–Cu": 2.92, "Cu–Cu": 2.94}, "lowest_mixture_of_other_formulas": [{"formula": "CuF2", "space_group": "P2_1/c", "share_of_atoms": 0.577, "formation_energy_eV_per_atom": -1.833, "structure_is_from": "the Materials Project"}, {"formula": "NaCuF3", "space_group": "P-1", "share_of_atoms": 0.385, "formation_energy_eV_per_atom": -2.317, "structure_is_from": "the Materials Project"}, {"formula": "Cu", "share_of_atoms": 0.038}], "energy_above_that_mixture_meV_per_atom": 95}, "structure": {"cell": {"a": 10.875, "b": 5.906, "c": 7.358, "beta": 128.48}, "sites": [["Na", "2a", 0, 0, 0], ["Cu", "4h", 0, 0.2485, 0.5], ["Cu", "4i", 0.2719, 0, 0.0074], ["F", "4i", 0.0065, 0, 0.3299], ["F", "4i", 0.4867, 0, 0.6588], ["F", "8j", 0.2154, 0.2351, 0.1384]], "relaxed_in": "r²SCAN", "before_relaxation": {"source": "a calculated one from the Alexandria database", "space_group": "C2/m", "cell": {"a": 10.935, "b": 5.97, "c": 7.332, "beta": 125.73}, "sites": [["Na", "2a", 0, 0, 0], ["Cu", "4h", 0, 0.2498, 0.5], ["Cu", "4i", 0.2728, 0, 0.0083], ["F", "4i", 0.0058, 0, 0.3285], ["F", "4i", 0.4914, 0, 0.6672], ["F", "8j", 0.2109, 0.2353, 0.1365]]}}, "notes_on_the_results": {"notes": ["Through its 6 F, Na shares faces with 2 Cu, and corners with 12 Cu. Through its 6 F, Cu1 shares edges with 6 Cu, and corners with 4 Na. Through its 6 F, Cu2 shares a face with 1 Na, edges with 6 Cu, and corners with 2 Na.", "The relaxed crystal is itself among the listed phases, one from Alexandria.", "The magnetic order is undecided, since the lowest states are too close to rank with confidence.", "Any gap is under 0.05 eV. Its Fermi level lies less than 0.1 eV above a gap of about 1.0 eV, with 1 electron between them for every 13 atoms."]}, "run_times": {"relaxation_and_ground_state": ["The learned potential PET-MAD, first guess at the structure, which DFT may not use (13 atoms): 10 s on 4 vCPUs (Intel Xeon).", "r²SCAN single point, 7 runs (13 atoms): from 15 s (100 k-points, light settings) to 47 s (100 k-points, spin-polarised, light settings) on 4 vCPUs (Intel Xeon), summing to 3.5 min.", "r²SCAN single point, 26 runs (spin-polarised): from 9 s (26 atoms, 48 k-points, light settings) to 2.0 min (26 atoms, 288 k-points) on 16 vCPUs (Intel Xeon), summing to 15 min.", "r²SCAN relaxation, 3 runs (spin-polarised): from 50 s (13 atoms, 240 k-points, 7 steps) to 2.5 min (26 atoms, 120 k-points, 6 steps) on 16 vCPUs (Intel Xeon), summing to 5.0 min.", "r²SCAN single point with band energies, 2 runs (13 atoms, 576 k-points, spin-polarised): 28 s (bands at 21 k-points) and 54 s (bands at 320 k-points) on 16 vCPUs (Intel Xeon).", "Together these used 5.8 vCPU-hours."]}}